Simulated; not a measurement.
{"formula": "C12H14N2O3S", "space_group": "P-1", "property": "spin–orbit splittings at the band edges", "method": {"name": "r²SCAN with spin–orbit coupling", "program": "dft", "known_error": "In our tests on 11 semiconductors with no atom heavier than tellurium, r²SCAN's split-off energies were typically 5% under the measured ones (in Carrier and Wei, arXiv:cond-mat/0403409), while its gaps are usually too narrow, and its spin splittings have had only one test against measurement (Sakano et al., arXiv:1205.3005)."}, "notes": ["The bands, and so the gap, were made self-consistent with spin–orbit coupling, with no atom moved.", "The crystal has an inversion, which with time reversal keeps every level twofold, so no band's spins are split.", "Coordinates of k are in the reciprocal axes of the conventional cell.", "The remaining notes are on the crystal's structure and ground state.", "In a crystal of molecules, the gap in r²SCAN+rVV10 was typically 35 to 45% narrower than by G₀W₀ in our tests."], "caution": "The crystal's structure or ground state is in some doubt; see the notes after the results.", "values": {"r²SCAN_gap_without_the_coupling_eV": 2.48, "r²SCAN_gap_with_the_coupling_eV": 2.48, "valence_top_at": "near k = (0.04, −0.29, 0.04)", "conduction_bottom_at": "Γ", "valence_spin_splitting_meV": 0, "valence_spin_splitting_coefficient_α_eV_Å": 0, "conduction_spin_splitting_meV": 0, "conduction_spin_splitting_coefficient_α_eV_Å": 0}, "structure": {"cell": {"a": 7.119, "b": 8.721, "c": 10.902, "alpha": 75.63, "beta": 75.65, "gamma": 64.82}, "sites": [["C", "2i", -0.0154, 0.3038, 0.4459], ["C", "2i", 0.0623, 0.3122, 0.2124], ["C", "2i", 0.1523, 0.2153, 0.5332], ["C", "2i", 0.168, 0.0465, 0.1234], ["C", "2i", 0.2213, 0.7083, 0.4808], ["C", "2i", 0.2739, 0.8047, 0.0103], ["C", "2i", 0.2557, 0.9726, 0.0029], ["C", "2i", 0.3591, 0.7243, 0.903], ["C", "2i", 0.3271, 0.0579, 0.8867], ["C", "2i", 0.4278, 0.8108, 0.7872], ["C", "2i", 0.4131, -0.0229, 0.7794], ["C", "2i", 0.5067, 0.5962, 0.3202], ["H", "2i", -0.04, 0.4391, 0.4153], ["H", "2i", 0.1204, 0.2941, 0.0254], ["H", "2i", 0.0719, 0.1004, 0.3397], ["H", "2i", 0.0948, 0.2679, 0.6226], ["H", "2i", 0.189, 0.0777, 0.556], ["H", "2i", 0.2187, 0.7392, 0.1007], ["H", "2i", 0.2952, 0.2367, 0.4856], ["H", "2i", 0.3706, 0.5943, 0.9107], ["H", "2i", 0.3203, 0.1863, 0.879], ["H", "2i", 0.4948, 0.7484, 0.703], ["H", "2i", 0.472, 0.043, 0.6903], ["H", "2i", 0.4628, 0.6904, 0.2348], ["H", "2i", 0.4041, 0.3688, 0.6316], ["H", "2i", 0.4038, 0.5317, 0.7041], ["O", "2i", 0.1415, 0.9565, 0.2271], ["O", "2i", 0.3177, 0.59, 0.4041], ["O", "2i", 0.2871, 0.8115, 0.4898], ["N", "2i", 0.0459, 0.227, 0.3314], ["N", "2i", 0.1228, 0.2192, 0.1135], ["S", "2i", -0.0217, 0.4782, 0.8253]], "relaxed_in": "r²SCAN+rVV10", "starting_structure": "a measured one from the Crystallography Open Database"}, "ground_state": {"method": "r²SCAN+rVV10", "program": "dft", "energy_above_hull_meV_per_atom": 180, "magnetic_order": "none"}, "notes_on_the_results": {"notes": ["Without the coupling, neither edge is a threefold level that lies clear of the other bands, so no split-off energy is given.", "The remaining notes are on the crystal's structure and ground state.", "The crystal's relaxation moved far from the starting structure.", "Its volume ends 8% smaller than in the measured structure from which it began. The calculation leaves out thermal and zero-point expansion."]}, "run_times": {"this_property": ["r²SCAN single point, 2 runs (64 atoms): 8 s (18 k-points) and 26 s (80 k-points) on 16 vCPUs (Intel Xeon).", "r²SCAN single point with band energies, 2 runs (64 atoms, 18 k-points): 17 s (bands at 29 k-points) and 50 s (bands at 88 k-points) on 16 vCPUs (Intel Xeon).", "r²SCAN+SOC single point with band energies (64 atoms, 18 k-points, with a search for the band edges over many further k-points): 24 s on 16 vCPUs (Intel Xeon).", "Together these used 33 vCPU-minutes."]}}